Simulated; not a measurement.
{"material": "Ga0.75Sc0.25N with Gd on 16.7% of the cation sites, stress-free", "series": ["Wurtzites with 8 Gd on cation sites, in a cell of 48 formula units, stress-free: the host changes", "Ga0.75Sc0.25N with 8 X on cation sites, in a cell of 48 formula units, stress-free: the element X changes", "Ga0.75Sc0.25N with n Gd on cation sites, in a cell of 48 formula units, stress-free: the number n changes"], "method": "Plane-wave PAW DFT in our DFT code, with static nuclei, in a neutral periodic cell of 48 formula units, Ga28Sc12Gd8N48. Structures were searched with the learned potential PET-MAD, which also proposed the steps, and relaxed on r²SCAN+rVV10's forces at the k-point (¼, ¼, ¼). Values in r²SCAN, PBEsol and LDA are each relaxed again in that functional, on its own lattice, and HSE06's are single points on the r²SCAN+rVV10 structures. Energies, gaps and charges are taken on four k-points that include Γ, after a search for lower electronic states, which also tries spin in the main method, and in the others if the gap is narrow. A gap is between the last filled and the first empty level there, a defect's included. The smooth cutoff is centred at 570 eV, or 510 eV in HSE06. The cell's size and c/a are free, and it keeps its hexagonal or cubic shape. The cations are in one fixed quasi-random arrangement. The 4f shell of Gd is held in the core. Coordinations are Hoppe's effective ones, with their weighted bond lengths. The layered structure is the wurtzite's own cell, relaxed with each column's mean buckling held at zero, so it needn't be a minimum. Rock salt and zinc blende have a quasi-random arrangement of their own. Two cells' levels are lined up by the mean electrostatic potential at their N atoms. There is no vibrational, surface or interface energy.", "known_errors": ["The checks against measurements give mean differences, for r²SCAN+rVV10 unless another method is named. Our marks were set beforehand. A value's is in brackets, and changes between compositions or stresses have to be within 50% of their size, with 80% going the right way.", "The lattice constant a, against AlScN and GaScN films: 0.8% off on 13 values (mark 1%); the changes are 31% off; 9 of 9 go the right way. This met our marks.", "The ratio c/a, against AlScN, AlBN, GaScN and ZnMgO films: 0.9% off on 20 values (mark 1.5%); the changes are 33% off; 12 of 12 go the right way. This met our marks.", "The HSE06 gap, against AlScN, AlBN, AlYN and ZnMgO films: 12% off on 13 values (mark 10%); the changes are 39% off; 7 of 8 go the right way. This missed our marks.", "The dopant's share past which rock salt is lower than wurtzite, against where it first appears in films: 33% off on 4 values (mark 25%). This missed our marks. It's 49% against 35 to 40% in AlScN, 37% against 58% in ZnMgO, and 19% against 30% in AlCrN.", "Other dopants weren't checked, nor the effects of vacancies or strain.", "VASP's r²SCAN+rVV10 differs by 1% on 7 energies (of 339 meV per formula unit on average).", "In undoped crystals, on 33 energies (of 350 meV per formula unit on average), the differences from the RPA are 3% for r²SCAN+rVV10, 5% for r²SCAN, 9% for PBEsol, 6% for LDA and 4% for HSE06.", "A doped cell's stress-free phases are searched twice, the second time harder. So a lower form may remain.", "Another quasi-random arrangement of the dopants changed 36 energies between phases by 5% on average, and 27 meV per formula unit at most."], "energy_over_the_wurtzite_phase_meV_per_formula_unit": {"layered hexagonal (held flat)": {"r²SCAN+rVV10": 180.9, "r²SCAN": 189.9, "PBEsol": 158.0, "LDA": 159.3, "HSE06": 187.6, "methods_agree_on_the_sign": "yes"}, "rock salt": {"r²SCAN+rVV10": 303.6, "r²SCAN": 345.7, "PBEsol": 280.0, "LDA": 272.1, "HSE06": 360.1, "methods_agree_on_the_sign": "yes"}, "zinc blende": {"r²SCAN+rVV10": 73.4, "r²SCAN": 72.3, "PBEsol": 66.2, "LDA": 67.0, "HSE06": 77.5, "methods_agree_on_the_sign": "yes"}}, "lowest_of_these": {"r²SCAN+rVV10": "wurtzite", "r²SCAN": "wurtzite", "PBEsol": "wurtzite", "LDA": "wurtzite", "HSE06": "wurtzite"}, "changes": {"from": "GaN with Sc on 25% of the cation sites, stress-free", "the layered hexagonal (held flat) phase's energy over the wurtzite phase's, in meV per formula unit": {"r²SCAN+rVV10": -87.3, "r²SCAN": -88.9, "PBEsol": -90.3, "LDA": -92.8, "HSE06": -88.5, "methods_agree_on_the_sign": "yes"}, "the rock salt phase's energy over the wurtzite phase's, in meV per formula unit": {"r²SCAN+rVV10": -168.8, "r²SCAN": -183.1, "PBEsol": -166.8, "LDA": -171.5, "HSE06": -176.7, "methods_agree_on_the_sign": "yes"}, "the zinc blende phase's energy over the wurtzite phase's, in meV per formula unit": {"r²SCAN+rVV10": 21.5, "r²SCAN": 20.7, "PBEsol": 19.4, "LDA": 19.9, "HSE06": 20.9, "methods_agree_on_the_sign": "yes"}, "the wurtzite phase's gap, in eV": {"r²SCAN+rVV10": -0.32, "r²SCAN": -0.31, "PBEsol": -0.3, "LDA": -0.38, "HSE06": -0.35, "methods_agree_on_the_sign": "yes"}, "the wurtzite phase's last filled and first empty levels, in eV": {"HSE06": [-0.12, -0.47]}}, "phases": {"wurtzite": {"search": "PET-MAD relaxed 51 starts, of which 51 kept this phase, and r²SCAN+rVV10 refined 2.", "r²SCAN+rVV10": {"a_A": 3.395, "c_A": 5.228, "c_over_a": 1.54, "mean_u": 0.3935, "least_and_most_buckling_of_a_column_A": [0.35, 0.69], "volume_per_cation_site_A3": 26.09, "by_element": {"Ga": {"coordination": 3.9, "bond_A": 1.97, "bader_charge_e": 1.62}, "Gd": {"coordination": 4.1, "bond_A": 2.253, "bader_charge_e": 1.89}, "Sc": {"coordination": 4.0, "bond_A": 2.097, "bader_charge_e": 1.89}, "N": {"coordination": 3.7, "bond_A": 2.019, "bader_charge_e": -1.73}}}, "r²SCAN": {"a_A": 3.401, "c_A": 5.251}, "PBEsol": {"a_A": 3.394, "c_A": 5.222}, "LDA": {"a_A": 3.365, "c_A": 5.166}, "gap_eV": {"r²SCAN+rVV10": 2.51, "r²SCAN": 2.52, "PBEsol": 2.08, "LDA": 2.21, "HSE06": 3.31}}, "layered hexagonal (held flat)": {"r²SCAN+rVV10": {"a_A": 3.536, "c_A": 4.683, "c_over_a": 1.324, "mean_u": 0.5, "least_and_most_buckling_of_a_column_A": [0.0, 0.0], "volume_per_cation_site_A3": 25.35, "by_element": {"Ga": {"coordination": 3.8, "bond_A": 2.001, "bader_charge_e": 1.63}, "Gd": {"coordination": 4.7, "bond_A": 2.282, "bader_charge_e": 1.88}, "Sc": {"coordination": 4.6, "bond_A": 2.136, "bader_charge_e": 1.9}, "N": {"coordination": 3.9, "bond_A": 2.062, "bader_charge_e": -1.74}}}, "r²SCAN": {"a_A": 3.54, "c_A": 4.712}, "PBEsol": {"a_A": 3.538, "c_A": 4.659}, "LDA": {"a_A": 3.507, "c_A": 4.614}, "gap_eV": {"r²SCAN+rVV10": 1.61, "r²SCAN": 1.61, "PBEsol": 1.23, "LDA": 1.4, "HSE06": 2.33}, "last_filled_and_first_empty_levels'_shifts_from_the_wurtzite_phase_eV": {"HSE06": [0.85, -0.14]}}, "rock salt": {"search": "PET-MAD relaxed 67 starts, of which 67 kept this phase, and r²SCAN+rVV10 refined 6.", "r²SCAN+rVV10": {"a_A": 4.496, "volume_per_cation_site_A3": 22.72, "by_element": {"Ga": {"coordination": 4.4, "bond_A": 2.055, "bader_charge_e": 1.63}, "Sc": {"coordination": 5.6, "bond_A": 2.22, "bader_charge_e": 1.92}, "Gd": {"coordination": 5.7, "bond_A": 2.378, "bader_charge_e": 1.91}, "N": {"coordination": 4.6, "bond_A": 2.13, "bader_charge_e": -1.75}}}, "r²SCAN": {"a_A": 4.529}, "PBEsol": {"a_A": 4.48}, "LDA": {"a_A": 4.439}, "gap_eV": {"r²SCAN+rVV10": 1.93, "r²SCAN": 2.02, "PBEsol": 1.51, "LDA": 1.46, "HSE06": 2.67}, "last_filled_and_first_empty_levels'_shifts_from_the_wurtzite_phase_eV": {"HSE06": [0.6, -0.05]}}, "zinc blende": {"search": "PET-MAD relaxed 51 starts, of which 51 kept this phase, and r²SCAN+rVV10 refined 2.", "r²SCAN+rVV10": {"a_A": 4.716, "volume_per_cation_site_A3": 26.23, "by_element": {"Ga": {"coordination": 4.0, "bond_A": 1.975, "bader_charge_e": 1.6}, "Sc": {"coordination": 4.0, "bond_A": 2.08, "bader_charge_e": 1.87}, "Gd": {"coordination": 4.0, "bond_A": 2.25, "bader_charge_e": 1.85}, "N": {"coordination": 3.8, "bond_A": 2.024, "bader_charge_e": -1.71}}}, "r²SCAN": {"a_A": 4.728}, "PBEsol": {"a_A": 4.714}, "LDA": {"a_A": 4.67}, "gap_eV": {"r²SCAN+rVV10": 2.38, "r²SCAN": 2.39, "PBEsol": 1.95, "LDA": 2.11, "HSE06": 3.17}, "last_filled_and_first_empty_levels'_shifts_from_the_wurtzite_phase_eV": {"HSE06": [0.01, -0.13]}}}, "r²SCAN+rVV10_structure_of_the_wurtzite_phase": {"cell_A": [[10.185, 0.0, 0.0], [0.0, 11.76, 0.0], [0.0, 0.0, 10.456]], "fractional_positions": {"Ga": "0.0034 0.0020 0.0039; 0.1647 0.2461 0.0133; 0.9942 0.1582 0.2484; 0.1681 0.4116 0.2483; 0.9956 0.0014 0.5016; 0.9991 0.1547 0.7546; 0.0019 0.4870 0.0102; 0.1613 0.9226 0.2554; 0.0085 0.5115 0.5025; 0.1632 0.7560 0.5102; 0.9985 0.6766 0.7607; 0.1614 0.9214 0.7493; 0.3441 0.1653 0.2560; 0.5019 0.4076 0.2618; 0.5122 0.2502 0.5002; 0.3339 0.4965 0.0156; 0.4946 0.7545 0.0083; 0.5033 0.9224 0.2507; 0.4928 0.7520 0.4979; 0.4894 0.9180 0.7588; 0.8442 0.2430 0.0033; 0.6667 0.1680 0.2445; 0.8337 0.2416 0.4981; 0.6720 0.1613 0.7608; 0.8325 0.7591 0.0141; 0.8308 0.9317 0.2482; 0.6627 0.4968 0.5024; 0.8456 0.9199 0.7644", "Gd": "0.1659 0.2456 0.4794; 0.1703 0.4189 0.7588; 0.0070 0.6669 0.2298; 0.6648 0.0147 0.5140; 0.8427 0.4036 0.7255; 0.6681 0.4907 0.9962; 0.8346 0.7532 0.4894; 0.6653 0.6812 0.7559", "Sc": "0.1671 0.7550 0.9811; 0.3231 0.9990 0.0093; 0.4934 0.2490 0.9971; 0.3342 0.9885 0.4871; 0.3293 0.1584 0.7454; 0.4950 0.4097 0.7325; 0.3321 0.6789 0.2437; 0.3353 0.5104 0.4800; 0.3345 0.6711 0.7430; 0.6681 0.9986 0.9829; 0.8336 0.4015 0.2638; 0.6556 0.6680 0.2416", "N": "0.0021 0.0011 0.1903; 0.1692 0.2422 0.2087; 0.9801 0.1558 0.4325; 0.1595 0.4308 0.4379; 0.0003 0.9984 0.6916; 0.1533 0.2361 0.6948; 0.0036 0.1631 0.9459; 0.1707 0.4134 0.9755; 0.0026 0.4773 0.1952; 0.1795 0.7746 0.1760; 0.0211 0.6657 0.4433; 0.1495 0.9148 0.4434; 0.0064 0.5275 0.6882; 0.1589 0.7592 0.7067; 0.9882 0.6585 0.9607; 0.1558 0.9257 0.9351; 0.3316 0.0034 0.2130; 0.4999 0.2499 0.1968; 0.3634 0.1600 0.4443; 0.5067 0.4099 0.4516; 0.3291 0.9904 0.6915; 0.5130 0.2331 0.6904; 0.3208 0.1665 0.9470; 0.4751 0.4134 0.9329; 0.3380 0.4933 0.2093; 0.4958 0.7660 0.1924; 0.3252 0.6864 0.4465; 0.5042 0.9050 0.4349; 0.3407 0.5081 0.6753; 0.4882 0.7695 0.6835; 0.3424 0.6581 0.9511; 0.4875 0.9097 0.9452; 0.6623 0.0067 0.1927; 0.8355 0.2348 0.1887; 0.6714 0.1913 0.4277; 0.8401 0.4172 0.4696; 0.6665 0.9929 0.7379; 0.8335 0.2119 0.6815; 0.6767 0.1764 0.9451; 0.8573 0.4001 0.9448; 0.6624 0.4881 0.2103; 0.8213 0.7690 0.2057; 0.6429 0.6548 0.4470; 0.8407 0.9338 0.4327; 0.6599 0.4988 0.6962; 0.8523 0.7666 0.7045; 0.6666 0.6827 0.9758; 0.8487 0.9154 0.9517"}}, "run_times": ["one phase's search with PET-MAD, and its r²SCAN+rVV10 relaxations in our DFT code, 6 runs (96 atoms): 123 to 861 s each on 8 vCPUs (AMD EPYC).", "one route's r²SCAN+rVV10 relaxations and elastic bands in our DFT code, with starts and steps from PET-MAD (96 atoms): 1,308 s on 8 vCPUs (AMD EPYC).", "r²SCAN+rVV10 single points in our DFT code, with a search for lower electronic states and Bader charges (96 atoms): 747 s on 16 vCPUs (Intel Xeon).", "the phases, bands and saddle relaxed again in r²SCAN, in our DFT code, with steps from PET-MAD (96 atoms): 826 s on 8 vCPUs (AMD EPYC).", "r²SCAN single points in our DFT code, with a search for lower electronic states (96 atoms): 275 s on 16 vCPUs (AMD EPYC).", "the phases, bands and saddle relaxed again in PBEsol, in our DFT code, with steps from PET-MAD (96 atoms): 619 s on 8 vCPUs (AMD EPYC).", "PBEsol single points in our DFT code, with a search for lower electronic states (96 atoms): 173 s on 16 vCPUs (AMD EPYC).", "the phases, bands and saddle relaxed again in LDA, in our DFT code, with steps from PET-MAD (96 atoms): 662 s on 8 vCPUs (AMD EPYC).", "LDA single points in our DFT code, with a search for lower electronic states (96 atoms): 188 s on 16 vCPUs (AMD EPYC).", "HSE06 single points in our DFT code, with a search for lower electronic states (96 atoms): 46 s on one H200."]}